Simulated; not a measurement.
{"formula": "NaP7", "space_group": "I4_1/acd", "property": "relaxed structure and formation energy", "method": {"name": "r²SCAN", "program": "dft", "known_error": "On compounds other than oxides and halides in our tests, it missed measured formation enthalpies by 0.06 eV per atom and volumes by 1.6% on average. Its competing phases and elements may have used any of our builds. Put on one zero, their energies agreed within 0.13 meV per atom in nine of ten, but about one magnetic run in fifty ended in another state."}, "notes": ["A learned potential took the relaxation's first steps, and DFT finished it. No distortion of lower symmetry was looked for, except any that an order of spins or orbitals brings, so the crystal may be unstable against one.", "The hull is built from a list of measured and predicted phases of these elements, in the same method. Most of those were relaxed by a learned potential and then loosely by DFT, which in a few left the potential's cell as it was.", "A label such as P1 counts that element's sites, in the structure's order.", "The formation energy is relative to bcc Na and black P (measured enthalpies usually start from red P or else from white P, which lies higher).", "The gap in r²SCAN is typically 20 to 30% too narrow, by our tests."], "structure": {"origin_choice": 2, "cell": {"a": 14.336, "c": 14.903}, "sites": [["Na", "16f", 0.1154, 0.3654, 0.125], ["P", "16e", 0.4757, 0, 0.25], ["P", "32g", 0.0698, 0.0594, 0.3512], ["P", "32g", 0.0871, 0.0746, 0.0772], ["P", "32g", 0.1823, 0.0428, 0.9647]], "relaxed_in": "r²SCAN", "before_relaxation": {"source": "a calculated one from the Materials Project", "space_group": "I4_1/acd", "origin_choice": 2, "cell": {"a": 14.322, "c": 14.849}, "sites": [["Na", "16f", 0.1158, 0.3658, 0.125], ["P", "16e", 0.4757, 0, 0.25], ["P", "32g", 0.0695, 0.0589, 0.3515], ["P", "32g", 0.0872, 0.0748, 0.077], ["P", "32g", 0.1824, 0.0434, 0.9645]]}}, "values": {"formation_energy_eV_per_atom": -0.208, "energy_above_hull_meV_per_atom": 0, "cohesive_energy_eV_per_atom": 3.31, "band_gap_eV": 1.97, "gap_is_direct": true, "least_direct_gap_eV": 1.97, "density_g_per_cm3": 2.08, "volume_Å3_per_atom": 23.93, "magnetic_order": "none", "dimensions_of_bonding": 3, "is_polar": false, "nearest_neighbours_Å": {"P–P": 2.2, "Na–P": 2.98}, "neighbours": {"Na": "6 P (2 at 2.98, 2 at 3.03 and 2 at 3.11 Å)", "P1": "2 P at 2.20 Å (104° apart) and 2 Na at 2.98 Å", "P2": "3 P (2 at 2.20 and 1 at 2.21 Å)", "P3": "3 P (2 at 2.21 and 1 at 2.29 Å) and 1 Na at 3.11 Å", "P4": "3 P (1 at 2.20 and 2 at 2.21 Å) and 1 Na at 3.03 Å"}, "lowest_mixture_of_other_formulas": [{"formula": "NaP15", "space_group": "P-1", "share_of_atoms": 0.588, "formation_energy_eV_per_atom": -0.115, "structure_is_from": "the Materials Project"}, {"formula": "Na3P11", "space_group": "Pbcn", "share_of_atoms": 0.412, "formation_energy_eV_per_atom": -0.315, "structure_is_from": "the Materials Project"}], "energy_above_that_mixture_meV_per_atom": -11}, "notes_on_the_results": {"notes": ["Through its 6 P, Na shares corners with 2 Na (Na–P–Na 128°).", "Learned potentials relaxed some other structures of this formula and put them higher, and DFT didn't calculate them. The nearest are in space groups Pca2_1 and Pbcm, and are estimated to lie about 75 and 80 meV per atom higher.", "The relaxed crystal is itself among the listed phases, one from the Materials Project, and the Materials Project or the COD lists a sample in its space group.", "No moments survive from a start with parallel spins.", "The band gap is direct, at Γ."]}, "run_times": {"relaxation_and_ground_state": ["The learned potential PET-MAD, first guess at the structure, which DFT may not use (64 atoms): 15 s on 4 vCPUs (AMD EPYC).", "r²SCAN single point, 2 runs (64 atoms): 16 s (2×2×2 k-mesh, spin-polarised) and 16 s (3×3×3 k-mesh) on 16 vCPUs (AMD EPYC).", "r²SCAN relaxation (64 atoms, 2×2×2 k-mesh, 5 steps): 22 s on 16 vCPUs (AMD EPYC).", "r²SCAN single point with band energies, 2 runs (64 atoms, 2×2×2 k-mesh): 11 s (bands at 3 k-points) and 19 s (bands at 9 k-points) on 16 vCPUs (AMD EPYC).", "Together these used 23 vCPU-minutes."]}}